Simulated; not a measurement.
{"formula": "CaReO4Cl·2H2O", "space_group": "Cmcm", "property": "orbital make-up of the electronic states", "method": {"name": "r²SCAN, with Löwdin's projections of the states", "program": "our DFT code", "known_error": "In our tests on 61 crystals, our DFT code and VASP agreed within 0.05 eV on a centre and 1 point on a share nine times in ten, but another choice of orbitals often changes a share by 10 to 60% of itself, and typically moves a centre by 0.1 eV, or by 0.3 for an early metal's d and 0.7 for a metal's p."}, "notes": ["Our DFT code projects the states on free atoms' orbitals, made orthogonal by Löwdin's method, and our own script averages over energy, so counts and shares are approximate.", "A shell's centre is the mean energy of the middle 80% of its filled states, over all its element's atoms, and its marks are the means around their 10% and 90% points. Its count includes its share of the bonds, so a formally empty shell has one too.", "What a shell has below the lowest energy that is counted, as in the 2s bands of N, O and F, is left out, so its count can be short.", "Energies are from the valence-band top, and states are counted down to −12 eV. A shell may have gaps between its marks, so its centre is a mean and needn't be a level. Weight in a distant band can pull a mark far out, and the centre too.", "The shares of the highest filled and the lowest empty state are means over any states that are degenerate with them. Those within 0.3 eV can differ, since a flatter band nearby can outweigh that state.", "The rest of the states lies in shells that aren't named, such as most elements' outer s, or in no orbital, as between the atoms. Most metals' empty p shells aren't projected on, so their neighbours' counts and shares take in part of that weight.", "The empty d shell of Ca is projected on for the shares, and not for the counts.", "The d shell of Ca is wide enough to take in part of the neighbours' states, so its weight in the filled states can be too high.", "These states are calculated without spin–orbit coupling, which would split Re 5d.", "The remaining notes are on the crystal's structure and ground state.", "The gap in r²SCAN is typically 20 to 30% too narrow, by our tests."], "values": {"filled_shells": {"Re 5d": {"electrons_per_atom": 3.8, "centre_eV": -4.77, "lower_mark_eV": -5.2, "upper_mark_eV": -4.3}, "O 2p": {"electrons_per_atom": 4.9, "centre_eV": -2.95, "lower_mark_eV": -6.0, "upper_mark_eV": -0.9}, "H 1s": {"electrons_per_atom": 0.4, "centre_eV": -6.43, "lower_mark_eV": -7.2, "upper_mark_eV": -2.9}, "Cl 3p": {"electrons_per_atom": 5.6, "centre_eV": -0.28, "lower_mark_eV": -1.3, "upper_mark_eV": 0.0}}, "shares_within_0.3_eV_of_the_valence_band_top_percent": {"Cl 3p": 85, "O 2p": 12, "H 1s": 1, "the rest": 1}, "shares_within_0.3_eV_of_the_conduction_band_bottom_percent": {"Re 5d": 49, "O 2p": 41, "Ca 3d": 6, "the rest": 4}, "shares_of_the_highest_filled_state_percent": {"Cl 3p": 87, "O 2p": 12, "the rest": 1}, "shares_of_the_lowest_empty_state_percent": {"Re 5d": 49, "O 2p": 38, "Ca 3d": 8, "H 1s": 1, "the rest": 4}}, "structure": {"cell": {"a": 7.033, "b": 14.19, "c": 6.653}, "sites": [["Ca", "4c", 0, 0.091, 0.25], ["Re", "4c", 0, 0.742, 0.25], ["O", "8e", 0.2024, 0, 0], ["O", "8f", 0, 0.1853, 0.5424], ["O", "8g", 0.1989, 0.6711, 0.25], ["H", "16h", 0.2101, 0.4556, 0.0658], ["Cl", "4c", 0, 0.3848, 0.25]], "relaxed_in": "r²SCAN", "starting_structure": "a measured one from the Crystallography Open Database"}, "ground_state": {"method": "r²SCAN", "program": "our DFT code", "energy_above_hull_meV_per_atom": 0, "magnetic_order": "none"}, "run_times": {"this_property": ["Our DFT code, r²SCAN single point with density of states, 2 runs (26 atoms, 4×4×4 k-mesh, 9×9×9 k-mesh for the density of states): 26 to 27 s each on 16 vCPUs (AMD EPYC).", "Of these, the runs added for the analysis of the shells (methods run: r²SCAN) used 6.9 vCPU-minutes.", "Of these, the runs added for the analysis of the band edges (methods run: r²SCAN) used 7.2 vCPU-minutes.", "A calculation may also rest on runs that weren't added for it."]}}